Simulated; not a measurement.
{"formula": "BaMnO3", "space_group": "P6_3cm", "property": "relaxed structure and formation energy", "method": {"name": "r²SCAN+U (U = 1.7 eV on Mn)", "program": "dft", "known_error": "On oxides and halides with a U in our tests, it missed measured formation enthalpies by 0.03 eV per atom and volumes by 1% on average. Its competing phases and elements may have used any of our builds. Put on one zero, their energies agreed within 0.13 meV per atom in nine of ten, but about one magnetic run in fifty ended in another state."}, "notes": ["A learned potential took the relaxation's first steps, and DFT finished it. No distortion of lower symmetry was looked for, except any that an order of spins or orbitals brings, so the crystal may be unstable against one.", "The hull is built from a list of measured and predicted phases of these elements, in the same method. Most of those were relaxed by a learned potential and then loosely by DFT, which in a few left the potential's cell as it was.", "The energies of the metals with a U, and of O₂, F₂ and Cl₂, each have a shift that is fitted to measured formation enthalpies.", "A label such as Mn1 counts that element's sites, in the structure's order.", "The formation energy is relative to bcc Ba, Mn's fitted energy and O₂'s fitted energy.", "In our tests on oxides, the gap in r²SCAN with a U missed measured ones by 0.5 eV on average, and was about as often too wide as too narrow.", "r²SCAN+U can choose the wrong magnetic order, or give one to a crystal that really has none."], "values": {"formation_energy_eV_per_atom": -2.54, "energy_above_hull_meV_per_atom": 0, "band_gap_eV": 2.87, "gap_is_direct": true, "least_direct_gap_eV": 2.87, "density_g_per_cm3": 5.79, "volume_Å3_per_atom": 13.79, "magnetic_order": "antiferromagnetic", "kind_of_order_is_decided_in_this_method": true, "net_moment_μB_per_formula_unit": 0.0, "dimensions_of_bonding": 3, "is_polar": true, "nearest_neighbours_Å": {"Mn–O": 1.9, "Ba–O": 2.82}, "neighbours": {"Ba": "12 O at 2.82 to 3.30 Å [BaO₁₂ anticuboctahedron]", "Mn1": "6 O (3 at 1.90 and 3 at 1.91 Å) [MnO₆ octahedron, angles 83 to 96°]", "Mn2": "6 O (3 at 1.90 and 3 at 1.91 Å) [MnO₆ octahedron, angles 83 to 97°]", "O1": "2 Mn at 1.90 and 1.91 Å (79° apart) and 4 Ba (1 at 2.82, 2 at 2.89 and 1 at 3.30 Å)", "O2": "2 Mn at 1.90 and 1.91 Å (79° apart) and 4 Ba (2 at 2.87, 1 at 2.88 and 1 at 3.23 Å)"}, "shortest_distances_of_other_pairs_Å": {"Mn–Mn": 2.43, "Ba–Mn": 3.43}, "lowest_mixture_of_other_formulas": [{"formula": "Ba6Mn5O16", "space_group": "Cmce", "share_of_atoms": 0.879, "formation_energy_eV_per_atom": -2.586, "structure_is_from": "the Materials Project"}, {"formula": "BaMn8O16", "space_group": "P-1", "share_of_atoms": 0.116, "formation_energy_eV_per_atom": -2.064, "structure_is_by_analogy": true}, {"formula": "O2", "share_of_atoms": 0.005}], "energy_above_that_mixture_meV_per_atom": -27}, "measured": ["Measured at an unlisted temperature: a = 9.847 Å and c = 4.808 Å (Cussen and Battle, Chemistry of Materials 12, 831, 2000; COD 4002229). The relaxed volume is 2.5% larger. In the measured cell, the relaxed fractional coordinates put every atom within 0.23 Å of its measured place.", "The measured magnetic order is antiferromagnetic, antiparallel along each chain and turned by 120° between chains, at 1.7 K, by neutron diffraction, on a powder (Cussen and Battle, Chemistry of Materials, 2000).", "The measured ordered moment of its Mn atoms is 1.31 μB, at 1.7 K, by neutron diffraction, on a powder (Cussen and Battle, Chemistry of Materials, 2000).", "The measured Néel temperature is 59 K (Cussen and Battle, Chemistry of Materials, 2000).", "The measured direction of the moments is in the basal plane, at 1.7 K, by neutron diffraction, on a powder (Cussen and Battle, Chemistry of Materials, 2000).", "The measured highest Raman-active phonon that isn't an LO mode is 661 cm⁻¹, at 10 K, by Raman scattering, on a polycrystal (Kamba et al., arXiv:1705.02143, 2017).", "A real order can be non-collinear, or repeat over a longer distance than any of the few arrangements that are calculated.", "An ordered moment that is measured by neutrons includes the orbital part, and in an antiferromagnet is lowered by zero-point fluctuations of the spins, while a calculated one is the spin within a sphere.", "Measured on BaMnO3 (β, hexagonal, P63/mmc): density 6.07 g/cm³ (pycnometry).", "Measured: volume 13.46 Å³/atom (diffraction)."], "structure": {"cell": {"a": 9.906, "c": 4.868}, "sites": [["Ba", "6c", 0.3338, 0, 0], ["Mn", "2a", 0, 0, 0.1899], ["Mn", "4b", "1/3", "2/3", 0.2934], ["O", "6c", 0.1477, 0, 0.4378], ["O", "12d", 0.1856, 0.5188, 0.545]], "relaxed_in": "r²SCAN+U (U = 1.7 eV on Mn)", "before_relaxation": {"source": "a calculated one from the Alexandria database", "space_group": "P6_3cm", "cell": {"a": 10.052, "c": 5.044}, "sites": [["Ba", "6c", 0.3338, 0, 0], ["Mn", "2a", 0, 0, 0.1606], ["Mn", "4b", "1/3", "2/3", 0.3283], ["O", "6c", 0.1471, 0, 0.4076], ["O", "12d", 0.1864, 0.5194, 0.5811]]}}, "notes_on_the_results": {"notes": ["Through its 12 O, Ba shares faces with 8 Ba and 6 Mn, and corners with 6 Ba and 6 Mn. Through its 6 O, each Mn shares faces with 6 Ba and 2 Mn, and corners with 6 Ba.", "Another structure of this formula, a measured one (COD 4002228) in space group P6_3/mmc, lies 1 meV per atom above the crystal, which counts as a tie, and has nearly the same volume.", "The relaxed crystal is itself among the listed phases, one from the Materials Project, and the Materials Project or the COD lists a sample in its space group.", "Occupations of the d shells' natural orbitals, out of 1 for each spin, with U = 1.7 eV on Mn: Mn1, majority 0.99 × 2, 0.98, 0.49 × 2 and minority 0.34 × 2, 0.16, 0.14 × 2; Mn2, majority 0.99 × 2, 0.98, 0.49 × 2 and minority 0.34 × 2, 0.16, 0.14 × 2.", "The band gap is direct, at Γ."]}, "run_times": {"relaxation_and_ground_state": ["The learned potential PET-OMat, first guess at the structure, which DFT may not use (30 atoms): 10 s on 4 vCPUs (AMD EPYC).", "r²SCAN+U single point, 5 runs (30 atoms): from 27 s (45 k-points, light settings) to 80 s (45 k-points, spin-polarised, light settings) on 4 vCPUs (Intel Xeon), summing to 5.0 min.", "r²SCAN+U single point, 21 runs (spin-polarised): from 9 s (30 atoms, 45 k-points, light settings) to 2.3 min (60 atoms, 64 k-points) on 16 vCPUs, summing to 9.3 min.", "r²SCAN+U relaxation, 4 runs (spin-polarised): from 20 s (30 atoms, 45 k-points, 5 steps) to 69 s (60 atoms, 3×3×3 k-mesh, 6 steps) on 16 vCPUs (AMD EPYC), summing to 2.5 min.", "r²SCAN+U single point with band energies, 2 runs (30 atoms, 128 k-points, spin-polarised): 31 s (bands at 4 k-points) and 70 s (bands at 68 k-points) on 16 vCPUs (AMD EPYC).", "Together these used 4.0 vCPU-hours."]}}